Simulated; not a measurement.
{"material": "amorphous Si₇₇B₂₃ oxynitride with 50% N", "family": "silicate glasses and oxynitrides", "design": {"base": "Si", "second": "B", "second_percent": 23, "third": null, "third_percent": 0, "fourth": null, "fourth_percent": 0, "nitrogen": 50}, "nominal_atomic_percent": {"B": 9.17, "N": 30.06, "O": 30.06, "Si": 30.7}, "method": "One cell of this glass, which learned potentials quenched from the melt and DFT then relaxed. One cell's values scatter about the glass's. Springs kept the hot anions from pairing. So fast a quench leaves more disorder than a real glass has, and the composition may really crystallise or unmix. VASP then calculated the cells in r²SCAN+rVV10 at one k-point, without spin. A learned potential proposes how the ions follow a strain or a field, and directions in which it slides are pinned. That can leave one cell's modulus a fifth too high. The moduli are Voigt's averages, an upper bound. Neighbours are counted within 1.32 times the cation's usual distance to its three nearest anions, and their means are over the cations. The mean bond length averages each kind of bond's median. The formation energy is from the elements' crystals and molecules, with no correction. The electrons' responses are plain r²SCAN's. The spectrum is of independent electrons on a finer mesh, with the empty bands raised by HSE06's shift. Tauc's line is fitted where α is 30,000 to 200,000 per cm, and no gap is given where it ends well below the cells' lowest transitions. The index is at 633 nm, from ε∞ in a finite field, with that spectrum's dispersion.", "check_against_measurements": {"summary": "Against measurements on dense films and bulk glasses of oxides and oxynitrides, this method's mean error, and its root-mean-square error in a change, were: density 1% low and 5% (45 cases); Young's modulus 18% low and 21% (29 cases); index 1% high and 3% (34 cases); dielectric constant κ 3% low and 37% (76 cases); Tauc gap 13% low and 23% (31 cases, and 1 with no value). Over amorphous materials of all sorts, they were 1% high and 2% for 50 bond lengths, and 1% high and 13% for 53 coordination numbers. No formation energy or thermal conductivity was compared.", "properties": {"density": {"bar": "met", "least_change_taken_as_resolved": "12%"}, "Young's modulus": {"bar": "missed, with an error in a change of 21% (23% among films), against a bar of 11% and 64% for predicting no change", "least_change_taken_as_resolved": "26%"}, "refractive index": {"bar": "missed, with an error in a change of 4.1% among films, against a bar of 3.5% and 19% for predicting no change", "least_change_taken_as_resolved": "7%"}, "dielectric constant κ": {"bar": "missed, with an error in a change of 37% (45% among films), against a bar of 15% and 90% for predicting no change", "least_change_taken_as_resolved": "57%"}, "Tauc gap": {"bar": "missed, with an error in a change of 23%, against a bar of 9% and 39% for predicting no change", "least_change_taken_as_resolved": "26%"}, "mean bond length": {"bar": "missed, with an error in a change of 2.7% among films, against a bar of 2% and 22% for predicting no change", "least_change_taken_as_resolved": "4%"}, "mean coordination number": {"bar": "missed, with an error in a change of 13% (15% among films), against a bar of 10% and 69% for predicting no change", "least_change_taken_as_resolved": "17%"}}}, "caution": "Some of these results are doubtful; see the notes after them.", "atoms_in_the_cell": {"B": 9, "N": 31, "O": 31, "Si": 32}, "density_g_per_cm3": 2.623, "youngs_modulus_gpa": 140.88, "mean_coordination": 3.756, "mean_bond_length_angstrom": 1.65, "formation_energy_ev_per_atom": -1.84, "static_dielectric_constant": 6.267, "refractive_index": 1.762, "tauc_gap_ev": 4.534, "bulk_modulus_gpa": 99.752, "shear_modulus_gpa": 55.701, "electronic_dielectric_constant": 3.038, "hse06_gap_between_levels_at_gamma_ev": 3.786, "failures": [], "structure_from_the_learned_potential": {"cubic_cell_side_angstrom": 10.702, "positions_angstrom": {"B": [[4.547, 6.016, 3.047], [6.518, 5.321, 1.901], [9.744, 2.706, 2.569], [9.782, 0.772, 5.738], [5.21, 2.366, 4.393], [2.315, 6.416, 2.523], [1.966, 7.705, 7.99], [5.018, 0.14, 5.691], [0.782, 5.572, 6.682]], "N": [[2.353, 7.444, 9.374], [9.04, 2.453, 1.203], [6.11, 1.928, 9.282], [4.129, 3.291, 4.745], [3.164, 5.684, 3.445], [7.939, 1.013, 7.561], [10.578, 1.771, 3.305], [9.312, 6.196, 1.692], [3.164, 2.905, 2.307], [7.932, 3.637, 7.619], [8.537, 0.375, 5.068], [8.125, 7.772, 9.901], [4.499, 9.622, 2.731], [8.812, 6.332, 7.559], [8.147, 0.072, 10.362], [5.723, 1.362, 5.304], [10.636, 4.929, 5.915], [6.361, 5.013, 8.902], [2.623, 7.706, 1.792], [7.256, 8.93, 3.979], [10.012, 2.205, 6.125], [1.833, 8.858, 7.095], [6.046, 9.976, 6.215], [1.349, 6.38, 7.609], [6.33, 9.086, 1.154], [2.055, 0.024, 2.426], [9.682, 3.891, 3.425], [5.155, 5.021, 2.288], [8.751, 4.916, 10.037], [4.355, 0.889, 0.835], [8.551, 6.216, 4.538]], "O": [[7.414, 4.639, 2.605], [1.47, 4.367, 9.306], [5.217, 3.31, 0.501], [3.955, 7.959, 5.903], [10.146, 8.741, 8.252], [1.183, 5.741, 2.248], [2.234, 8.874, 4.299], [10.336, 7.753, 5.86], [3.666, 10.582, 5.678], [6.805, 6.202, 0.91], [3.805, 9.262, 0.003], [10.151, 9.763, 3.423], [0.339, 6.424, 10.441], [3.342, 2.348, 9.531], [2.696, 3.476, 7.153], [6.304, 7.133, 5.89], [4.277, 5.436, 6.272], [3.851, 4.855, 9.04], [4.481, 6.675, 10.672], [0.157, 4.037, 0.666], [8.081, 0.194, 2.323], [6.332, 9.82, 9.186], [9.742, 2.531, 9.157], [5.665, 2.395, 3.09], [5.25, 7.19, 3.234], [1.519, 3.528, 4.513], [10.651, 10.504, 6.182], [10.432, 0.165, 1.113], [8.029, 8.707, 6.963], [5.224, 3.162, 7.192], [4.961, 7.13, 8.178]], "Si": [[6.938, 8.61, 5.732], [0.068, 5.594, 1.118], [3.26, 7.755, 0.114], [7.149, 0.572, 9.038], [8.061, 5.11, 8.469], [8.78, 5.333, 3.195], [4.865, 3.39, 2.061], [0.129, 9.0, 6.779], [8.735, 7.904, 8.226], [6.365, 3.372, 8.285], [2.844, 3.921, 3.742], [4.891, 6.877, 6.585], [2.901, 9.133, 5.776], [5.004, 5.949, 9.296], [2.846, 9.146, 2.819], [9.445, 6.327, 5.866], [8.534, 10.099, 3.662], [8.314, 6.321, 0.287], [9.556, 3.434, 10.564], [3.083, 1.265, 1.933], [1.376, 6.0, 9.291], [5.969, 8.611, 2.849], [4.757, 2.045, 10.309], [10.607, 3.281, 4.776], [7.155, 0.627, 6.033], [8.9, 0.755, 1.013], [2.818, 3.669, 8.757], [7.297, 9.226, 10.43], [0.291, 0.273, 2.645], [9.075, 2.384, 7.604], [4.834, 9.942, 1.059], [4.071, 3.844, 6.333]]}}, "structure_relaxed_by_dft": {"cubic_cell_side_angstrom": 10.684, "positions_angstrom": {"B": [[4.538, 6.014, 3.053], [6.492, 5.324, 1.903], [9.722, 2.708, 2.565], [9.784, 0.763, 5.724], [5.208, 2.36, 4.371], [2.307, 6.42, 2.551], [1.987, 7.687, 7.981], [5.017, 0.147, 5.684], [0.815, 5.542, 6.653]], "N": [[2.344, 7.425, 9.368], [9.022, 2.447, 1.202], [6.085, 1.91, 9.243], [4.119, 3.27, 4.728], [3.159, 5.687, 3.462], [7.937, 1.003, 7.539], [10.559, 1.772, 3.307], [9.29, 6.2, 1.71], [3.152, 2.918, 2.288], [7.921, 3.632, 7.605], [8.544, 0.362, 5.05], [8.121, 7.761, 9.888], [4.491, 9.619, 2.734], [8.824, 6.315, 7.56], [8.133, 0.074, 10.332], [5.732, 1.365, 5.281], [10.621, 4.922, 5.893], [6.342, 5.007, 8.876], [2.62, 7.696, 1.81], [7.254, 8.9, 3.969], [9.997, 2.199, 6.114], [1.851, 8.841, 7.093], [6.05, 9.954, 6.19], [1.356, 6.356, 7.591], [6.316, 9.073, 1.147], [2.052, 0.028, 2.425], [9.662, 3.89, 3.424], [5.131, 5.021, 2.278], [8.728, 4.916, 10.031], [4.348, 0.894, 0.827], [8.512, 6.221, 4.55]], "O": [[7.395, 4.645, 2.606], [1.441, 4.362, 9.305], [5.207, 3.309, 0.474], [3.969, 7.951, 5.864], [10.145, 8.736, 8.249], [1.183, 5.733, 2.266], [2.223, 8.87, 4.306], [10.335, 7.739, 5.849], [3.663, 10.578, 5.679], [6.79, 6.214, 0.915], [3.791, 9.249, 0.01], [10.153, 9.725, 3.407], [0.336, 6.425, 10.448], [3.309, 2.339, 9.521], [2.671, 3.466, 7.139], [6.305, 7.095, 5.9], [4.235, 5.424, 6.255], [3.828, 4.835, 9.031], [4.458, 6.653, 10.666], [0.144, 4.039, 0.687], [8.091, 0.163, 2.306], [6.314, 9.797, 9.159], [9.729, 2.538, 9.145], [5.653, 2.388, 3.057], [5.251, 7.183, 3.233], [1.523, 3.52, 4.511], [10.659, 10.482, 6.168], [10.431, 0.178, 1.101], [8.029, 8.685, 6.953], [5.209, 3.155, 7.169], [4.926, 7.117, 8.165]], "Si": [[6.935, 8.576, 5.723], [0.064, 5.595, 1.144], [3.239, 7.741, 0.124], [7.136, 0.565, 9.005], [8.046, 5.103, 8.458], [8.757, 5.333, 3.209], [4.853, 3.393, 2.035], [0.154, 8.984, 6.775], [8.739, 7.891, 8.216], [6.351, 3.367, 8.261], [2.836, 3.927, 3.729], [4.875, 6.857, 6.569], [2.906, 9.124, 5.777], [4.98, 5.933, 9.285], [2.836, 9.139, 2.825], [9.443, 6.311, 5.859], [8.535, 10.061, 3.654], [8.302, 6.321, 0.299], [9.53, 3.44, 10.555], [3.074, 1.273, 1.924], [1.35, 5.998, 9.274], [5.957, 8.604, 2.842], [4.738, 2.035, 10.274], [10.588, 3.261, 4.759], [7.154, 0.626, 6.002], [8.893, 0.752, 0.997], [2.785, 3.661, 8.747], [7.28, 9.21, 10.41], [0.299, 0.271, 2.642], [9.063, 2.377, 7.593], [4.824, 9.933, 1.057], [4.047, 3.827, 6.315]]}}, "notes_on_the_results": {"known_limit": "Over the 6 cells of amorphous Si₇₇B₂₃ oxynitride with 50% N, 8 of the 56 B atoms have only two neighbours. The learned potential's fast quench often leaves such atoms, so boron's coordination here, and the properties that depend on it, needn't be a real glass's."}, "run_times": ["melt and quench on the learned potential PET-MAD-S 1.6, 6 runs (98 to 103 atoms): 6,803 to 7,421 s each on 4 vCPUs (AMD EPYC).", "r²SCAN+rVV10 relaxation in VASP, 6 runs (98 to 103 atoms): 209 to 447 s each on 16 vCPUs (AMD EPYC, Intel Xeon).", "r²SCAN response to a field in VASP, 4 runs (98 to 103 atoms): 685 to 1,490 s each on 16 vCPUs (AMD EPYC, Intel Xeon).", "r²SCAN+rVV10 force constants in VASP, 4 runs (98 to 103 atoms): 394 to 706 s each on 16 vCPUs (AMD EPYC, Intel Xeon).", "r²SCAN+rVV10 elastic constants in VASP, 6 runs (98 to 103 atoms): 473 to 1,357 s each on 16 vCPUs (AMD EPYC, Intel Xeon).", "HSE06 levels in VASP, 4 runs (98 to 103 atoms): 75 to 123 s each on 16 vCPUs (AMD EPYC, Intel Xeon).", "r²SCAN optical spectrum in VASP, 4 runs (98 to 103 atoms): 308 to 518 s each on 16 vCPUs (Intel Xeon)."]}